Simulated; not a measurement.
{"formula": "MgSeO3", "space_group": "Pnma", "property": "refractive index and optical absorption", "method": {"name": "r²SCAN by independent particles, moved to HSE06's gap, without excitons, local fields, phonons or spin–orbit coupling", "program": "dft", "known_error": "In our tests on 54 crystals with direct gaps over 1.2 eV, it missed the refractive index measured below the gap by 3% on average, while Abbe numbers were about a quarter too high, and absorption near the edge was often only half the measured."}, "notes": ["Local fields, which are strong in a molecule or a molecular ion, would lower the index most along its bonds, and can halve the birefringence.", "The onsets share the error of HSE06's gap. In our tests on 19 crystals other than halides to which it gave over 6 eV, HSE06 missed the measured gap, mostly an edge of absorption, by 0.65 eV on average, and was usually too narrow.", "Coordinates of k are in the reciprocal axes of the conventional cell.", "The remaining notes are on the crystal's structure and ground state.", "A crystal with this formula and space group has been made, but this one began from another, predicted structure, and needn't have the same arrangement of atoms.", "The gap in r²SCAN is typically 20 to 30% too narrow, by our tests."], "caution": "The crystal's structure or ground state is in some doubt; see the notes after the results.", "values": {"refractive_index_at_long_wavelengths": 1.75, "electronic_permittivity": 3.05, "refractive_index_at_589_nm": 1.77, "refractive_index_at_589_nm_by_polarisation": {"along a": 1.64, "along b": 1.84, "along c": 1.83}, "birefringence_at_long_wavelengths": 0.185, "birefringence_at_589_nm": 0.198, "abbe_number": 43, "onset_of_direct_absorption_at_1_per_μm_eV": 6.4, "onset_above_band_gap_eV": 0.16, "onset_of_direct_absorption_at_10_per_μm_eV": 6.49, "direct_absorption_at_589_nm_per_μm": 0, "efficiency_of_an_ideal_solar_cell_0.5_μm_thick_by_direct_absorption_percent": 0.0}, "structure": {"cell": {"a": 5.584, "b": 5.393, "c": 9.163}, "sites": [["Mg", "4c", 0.0022, 0.25, 0.226], ["Se", "4c", 0.3921, 0.25, 0.9086], ["O", "4c", 0.2719, 0.25, 0.0786], ["O", "8d", 0.2411, 0.5021, 0.3277]], "relaxed_in": "r²SCAN", "starting_structure": "a calculated one from the Open Quantum Materials Database"}, "ground_state": {"method": "r²SCAN", "program": "dft", "energy_above_hull_meV_per_atom": 45, "magnetic_order": "none"}, "notes_on_the_results": {"notes": ["Every transition is moved up by 0.98 eV, which makes the least direct gap 6.40 eV, as in HSE06. The band gap in HSE06 is 6.24 eV, and without phonons nothing is absorbed between the two.", "The transition across r²SCAN's least direct gap, at the zone-boundary point k = (0, 0.5, 0.5), is allowed: its Kane energy 2|p|²/m is 1.20 eV, as a mean over polarisations (0.00 along a, 2.5 along b and 1.1 along c). Several states lie at each end, and the Kane energy is summed over those at one end.", "The polarisations' onsets lie close together: their spread, from where one reaches 1 per μm to where all do, is 0.01 eV.", "Up to 13 eV, the mean ε₂, smoothed by 0.1 eV, has peaks of 4.3 at 7.4 eV, 4.5 at 8.4 eV, 4.1 at 9.1 eV and 2.5 at 11.5 eV.", "The remaining notes are on the crystal's structure and ground state.", "The crystal lies 45 meV per atom above another structure of this formula, one built by analogy with a form of NiSeO₃, in space group C2/c."]}, "run_times": {"this_property": ["HSE06 single point with band energies (20 atoms, 18 k-points, bands at 8 k-points): 18 s on 16 vCPUs (AMD EPYC).", "r²SCAN single point with independent-particle optics (20 atoms, 72 k-points, 36-point k-mesh for the optics, 148 bands, k·p interpolation between the k-points): 43 s on 4 vCPUs (AMD EPYC).", "r²SCAN single point with independent-particle optics (20 atoms, 72 k-points, 1 k-point for the optics, 38 empty bands): 18 s on 4 vCPUs (AMD EPYC).", "Together these used 8.9 vCPU-minutes."]}}